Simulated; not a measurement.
{"material": "amorphous Si₀.₈Ti₀.₂O₂ on 4H-SiC", "family": "amorphous insulators on GaN and silicon carbide", "design": {"channel": "4H-SiC", "host": "Si", "guest": "Ti", "share": 0.2, "nitrogen": 0}, "what": "one periodic stack of amorphous Si₀.₈Ti₀.₂O₂ and 4H-SiC(0001), with two interfaces", "formula": "Ti7C120H24O82Si148", "method": "Quenched from the melt with the learned potential PET-MAD, and partly relaxed in r²SCAN with the channel's inner planes held. The barriers use this stack's line-up, HSE06 edges for the channel, and dielectric-dependent PBE0 edges for the vibrating glass. The channel is two mirrored halves, whose backs are capped with hydrogen and face each other across a gap.", "check_against_measurements": {"summary": "Barriers for holes were compared with 18 photoemission values from three groups, mostly of simple oxides on GaN. A change of insulator within one group's values was 0.63 eV off, against 1.03 eV for predicting no change, but among the metal oxides alone it was hardly better than predicting no change. Barriers for electrons failed the same check (1.6 eV off, no better than no change), and oxynitrides, the interface's own dipole and the other properties are unchecked.", "properties": {"barrier for holes": {"bar": "missed, with an error in a change of 0.63 eV, where 0.5 was allowed and predicting no change gives 1.03", "least_change_taken_as_resolved": "0.65 eV"}}, "failed": {"barrier for electrons": "an error in a change of 1.63 eV, against a bar of 0.50 and 1.60 for predicting no change"}}, "known_limit": "Against 12 measured cases on GaN and SiC, ten of this method's conduction edges were within about 0.8 eV, as often high as low. MgO's was about 3 eV too low, and that of an oxide of Al and Ti 1.5 eV too high. So a change in the barrier for electrons between insulators was no better than predicting none.", "caveats": ["By our own rule, a cell is partly crystallised if its cations' strongest Bragg peak is over half a perfect crystal's. Glassy ones have 0.15 to 0.4 of it, and some lie between.", "The hybrid's gaps of these glasses can miss those of real films by about 2 eV either way. Silica's is 9.9 eV against a measured 8.9 (Afanas'ev and Stesmans, 2000), and MgO's barriers on GaN are 2.3 eV for holes and 0.1 for electrons, against a measured 1.2 and 2.8 (Supardan and colleagues, 2019)."], "against_photoemission": "This very pair wasn't compared. In the check's SiO₂ on 4H-SiC, the insulator's conduction edge over the channel's valence edge is 0.13 eV above one group's measured value, and the barrier for holes is 0.88 eV above one group's measured value. This design may miss by another amount.", "quench_ps": 13.8, "partly_crystallised": false, "strongest_bragg_peak_of_the_cations": 0.229, "barriers_ev": {"electrons": 1.491, "holes": 3.129}, "r2scan_gap_at_one_k_point_ev": 2.683, "largest_force_left_ev_angstrom": 0.086, "structure_from_learned_potential": {"lattice_angstrom": [[9.228, 5.328, 0.0], [-9.228, 5.328, 0.0], [0.0, 0.0, 45.925]], "sites_fractional": [["Si", 0.0059, 0.5138, 0.5952], ["Si", 0.1672, 0.8411, 0.5951], ["Si", 0.0011, 0.012, 0.6008], ["Si", 0.157, 0.3433, 0.5997], ["Si", 0.334, 0.6756, 0.5957], ["Si", 0.3326, 0.174, 0.5961], ["Si", 0.5007, 0.5065, 0.5959], ["Si", 0.6672, 0.8377, 0.5969], ["Si", 0.4989, 0.0091, 0.5967], ["Si", 0.6624, 0.3373, 0.5967], ["Si", 0.8321, 0.6731, 0.5957], ["Si", 0.8316, 0.1831, 0.5955], ["C", 0.1693, 0.6762, 0.5808], ["C", 0.3325, 0.0069, 0.5823], ["C", 0.1646, 0.1764, 0.5856], ["C", 0.3303, 0.5042, 0.5847], ["C", 0.5022, 0.8419, 0.5839], ["C", 0.4988, 0.3397, 0.5823], ["C", 0.6662, 0.6725, 0.5814], ["C", 0.8342, 0.0099, 0.5855], ["C", 0.663, 0.1724, 0.5819], ["C", 0.8328, 0.5046, 0.584], ["C", 0.9995, 0.8434, 0.5844], ["C", 0.0003, 0.344, 0.5818], ["Si", 0.1671, 0.668, 0.5409], ["Si", 0.3333, 0.001, 0.5416], ["Si", 0.1657, 0.1684, 0.543], ["Si", 0.332, 0.4998, 0.5425], ["Si", 0.5005, 0.835, 0.5421], ["Si", 0.4999, 0.3343, 0.5416], ["Si", 0.6665, 0.6675, 0.5413], ["Si", 0.8339, 0.0016, 0.5429], ["Si", 0.6658, 0.1675, 0.5415], ["Si", 0.8329, 0.5002, 0.5421], ["Si", 0.9998, 0.8359, 0.5424], ["Si", 0.0006, 0.3353, 0.5415], ["C", 0.1667, 0.5, 0.5283], ["C", 0.3333, 0.8333, 0.5283], ["C", 0.1667, 1.0, 0.5283], ["C", 0.3333, 0.3333, 0.5283], ["C", 0.5, 0.6667, 0.5283], ["C", 0.5, 0.1667, 0.5283], ["C", 0.6667, 0.5, 0.5283], ["C", 0.8333, 0.8333, 0.5283], ["C", 0.6667, 1.0, 0.5283], ["C", 0.8333, 0.3333, 0.5283], ["C", 0.0, 0.6667, 0.5283], ["C", 0.0, 0.1667, 0.5283], ["Si", 0.1667, 0.5, 0.4871], ["Si", 0.3333, 0.8333, 0.4871], ["Si", 0.1667, 1.0, 0.4871], ["Si", 0.3333, 0.3333, 0.4871], ["Si", 0.5, 0.6667, 0.4871], ["Si", 0.5, 0.1667, 0.4871], ["Si", 0.6667, 0.5, 0.4871], ["Si", 0.8333, 0.8333, 0.4871], ["Si", 0.6667, 1.0, 0.4871], ["Si", 0.8333, 0.3333, 0.4871], ["Si", 0.0, 0.6667, 0.4871], ["Si", 0.0, 0.1667, 0.4871], ["C", 0.1667, 0.6667, 0.4733], ["C", 0.3333, 0.0, 0.4733], ["C", 0.1667, 0.1667, 0.4733], ["C", 0.3333, 0.5, 0.4733], ["C", 0.5, 0.8333, 0.4733], ["C", 0.5, 0.3333, 0.4733], ["C", 0.6667, 0.6667, 0.4733], ["C", 0.8333, 0.0, 0.4733], ["C", 0.6667, 0.1667, 0.4733], ["C", 0.8333, 0.5, 0.4733], ["C", 0.0, 0.8333, 0.4733], ["C", 0.0, 0.3333, 0.4733], ["Si", 0.1667, 0.6667, 0.4322], ["Si", 0.3333, 0.0, 0.4322], ["Si", 0.1667, 0.1667, 0.4322], ["Si", 0.3333, 0.5, 0.4322], ["Si", 0.5, 0.8333, 0.4322], ["Si", 0.5, 0.3333, 0.4322], ["Si", 0.6667, 0.6667, 0.4322], ["Si", 0.8333, 0.0, 0.4322], ["Si", 0.6667, 0.1667, 0.4322], ["Si", 0.8333, 0.5, 0.4322], ["Si", 0.0, 0.8333, 0.4322], ["Si", 0.0, 0.3333, 0.4322], ["C", 1.0, 0.5, 0.4187], ["C", 0.1667, 0.8333, 0.4187], ["C", 0.0, 0.0, 0.4187], ["C", 0.1667, 0.3333, 0.4187], ["C", 0.3333, 0.6667, 0.4187], ["C", 0.3333, 0.1667, 0.4187], ["C", 0.5, 0.5, 0.4187], ["C", 0.6667, 0.8333, 0.4187], ["C", 0.5, 1.0, 0.4187], ["C", 0.6667, 0.3333, 0.4187], ["C", 0.8333, 0.6667, 0.4187], ["C", 0.8333, 0.1667, 0.4187], ["Si", 1.0, 0.5, 0.3774], ["Si", 0.1667, 0.8333, 0.3774], ["Si", 0.0, 0.0, 0.3774], ["Si", 0.1667, 0.3333, 0.3774], ["Si", 0.3333, 0.6667, 0.3774], ["Si", 0.3333, 0.1667, 0.3774], ["Si", 0.5, 0.5, 0.3774], ["Si", 0.6667, 0.8333, 0.3774], ["Si", 0.5, 1.0, 0.3774], ["Si", 0.6667, 0.3333, 0.3774], ["Si", 0.8333, 0.6667, 0.3774], ["Si", 0.8333, 0.1667, 0.3774], ["C", 0.1667, 0.6667, 0.3637], ["C", 0.3333, 0.0, 0.3637], ["C", 0.1667, 0.1667, 0.3637], ["C", 0.3333, 0.5, 0.3637], ["C", 0.5, 0.8333, 0.3637], ["C", 0.5, 0.3333, 0.3637], ["C", 0.6667, 0.6667, 0.3637], ["C", 0.8333, 0.0, 0.3637], ["C", 0.6667, 0.1667, 0.3637], ["C", 0.8333, 0.5, 0.3637], ["C", 0.0, 0.8333, 0.3637], ["C", 0.0, 0.3333, 0.3637], ["H", 0.1667, 0.6667, 0.3404], ["H", 0.3333, 0.0, 0.3404], ["H", 0.1667, 0.1667, 0.3404], ["H", 0.3333, 0.5, 0.3404], ["H", 0.5, 0.8333, 0.3404], ["H", 0.5, 0.3333, 0.3404], ["H", 0.6667, 0.6667, 0.3404], ["H", 0.8333, 0.0, 0.3404], ["H", 0.6667, 0.1667, 0.3404], ["H", 0.8333, 0.5, 0.3404], ["H", 0.0, 0.8333, 0.3404], ["H", 0.0, 0.3333, 0.3404], ["Si", 0.0066, 0.501, 0.0001], ["Si", 0.1647, 0.8326, 0.0015], ["Si", 0.003, 0.0006, 0.0013], ["Si", 0.1681, 0.3286, 0.0009], ["Si", 0.336, 0.659, 0.0009], ["Si", 0.3335, 0.1647, 0.0016], ["Si", 0.5042, 0.4978, 0.9989], ["Si", 0.6722, 0.8341, 0.9992], ["Si", 0.4864, 0.9854, 0.9982], ["Si", 0.6694, 0.3267, 0.9987], ["Si", 0.8352, 0.6678, 0.0004], ["Si", 0.8338, 0.1665, 0.9998], ["C", 0.1709, 0.6673, 0.014], ["C", 0.3322, 0.9984, 0.0145], ["C", 0.1676, 0.1646, 0.0152], ["C", 0.3357, 0.4932, 0.0141], ["C", 0.5018, 0.8294, 0.0127], ["C", 0.5042, 0.3315, 0.0127], ["C", 0.6669, 0.6652, 0.0135], ["C", 0.8366, 0.0015, 0.0136], ["C", 0.661, 0.1572, 0.0125], ["C", 0.8354, 0.4979, 0.0123], ["C", 0.9998, 0.8334, 0.0147], ["C", 0.0021, 0.3322, 0.0137], ["Si", 0.1674, 0.6667, 0.055], ["Si", 0.3336, 0.9999, 0.0552], ["Si", 0.1665, 0.1663, 0.0556], ["Si", 0.334, 0.4987, 0.055], ["Si", 0.5007, 0.8331, 0.0544], ["Si", 0.5012, 0.3334, 0.0544], ["Si", 0.6662, 0.6663, 0.0546], ["Si", 0.8338, 0.0004, 0.0548], ["Si", 0.6648, 0.1643, 0.0542], ["Si", 0.8335, 0.4994, 0.0543], ["Si", 0.9999, 0.8335, 0.0554], ["Si", 0.0004, 0.3332, 0.0548], ["C", 0.1667, 0.5, 0.0684], ["C", 0.3333, 0.8333, 0.0684], ["C", 0.1667, 1.0, 0.0684], ["C", 0.3333, 0.3333, 0.0684], ["C", 0.5, 0.6667, 0.0684], ["C", 0.5, 0.1667, 0.0684], ["C", 0.6667, 0.5, 0.0684], ["C", 0.8333, 0.8333, 0.0684], ["C", 0.6667, 1.0, 0.0684], ["C", 0.8333, 0.3333, 0.0684], ["C", 0.0, 0.6667, 0.0684], ["C", 0.0, 0.1667, 0.0684], ["Si", 0.1667, 0.5, 0.1097], ["Si", 0.3333, 0.8333, 0.1097], ["Si", 0.1667, 1.0, 0.1097], ["Si", 0.3333, 0.3333, 0.1097], ["Si", 0.5, 0.6667, 0.1097], ["Si", 0.5, 0.1667, 0.1097], ["Si", 0.6667, 0.5, 0.1097], ["Si", 0.8333, 0.8333, 0.1097], ["Si", 0.6667, 1.0, 0.1097], ["Si", 0.8333, 0.3333, 0.1097], ["Si", 0.0, 0.6667, 0.1097], ["Si", 0.0, 0.1667, 0.1097], ["C", 0.1667, 0.6667, 0.1234], ["C", 0.3333, 0.0, 0.1234], ["C", 0.1667, 0.1667, 0.1234], ["C", 0.3333, 0.5, 0.1234], ["C", 0.5, 0.8333, 0.1234], ["C", 0.5, 0.3333, 0.1234], ["C", 0.6667, 0.6667, 0.1234], ["C", 0.8333, 0.0, 0.1234], ["C", 0.6667, 0.1667, 0.1234], ["C", 0.8333, 0.5, 0.1234], ["C", 0.0, 0.8333, 0.1234], ["C", 0.0, 0.3333, 0.1234], ["Si", 0.1667, 0.6667, 0.1645], ["Si", 0.3333, 0.0, 0.1645], ["Si", 0.1667, 0.1667, 0.1645], ["Si", 0.3333, 0.5, 0.1645], ["Si", 0.5, 0.8333, 0.1645], ["Si", 0.5, 0.3333, 0.1645], ["Si", 0.6667, 0.6667, 0.1645], ["Si", 0.8333, 0.0, 0.1645], ["Si", 0.6667, 0.1667, 0.1645], ["Si", 0.8333, 0.5, 0.1645], ["Si", 0.0, 0.8333, 0.1645], ["Si", 0.0, 0.3333, 0.1645], ["C", 1.0, 0.5, 0.1781], ["C", 0.1667, 0.8333, 0.1781], ["C", 0.0, 0.0, 0.1781], ["C", 0.1667, 0.3333, 0.1781], ["C", 0.3333, 0.6667, 0.1781], ["C", 0.3333, 0.1667, 0.1781], ["C", 0.5, 0.5, 0.1781], ["C", 0.6667, 0.8333, 0.1781], ["C", 0.5, 1.0, 0.1781], ["C", 0.6667, 0.3333, 0.1781], ["C", 0.8333, 0.6667, 0.1781], ["C", 0.8333, 0.1667, 0.1781], ["Si", 1.0, 0.5, 0.2193], ["Si", 0.1667, 0.8333, 0.2193], ["Si", 0.0, 0.0, 0.2193], ["Si", 0.1667, 0.3333, 0.2193], ["Si", 0.3333, 0.6667, 0.2193], ["Si", 0.3333, 0.1667, 0.2193], ["Si", 0.5, 0.5, 0.2193], ["Si", 0.6667, 0.8333, 0.2193], ["Si", 0.5, 1.0, 0.2193], ["Si", 0.6667, 0.3333, 0.2193], ["Si", 0.8333, 0.6667, 0.2193], ["Si", 0.8333, 0.1667, 0.2193], ["C", 0.1667, 0.6667, 0.233], ["C", 0.3333, 0.0, 0.233], ["C", 0.1667, 0.1667, 0.233], ["C", 0.3333, 0.5, 0.233], ["C", 0.5, 0.8333, 0.233], ["C", 0.5, 0.3333, 0.233], ["C", 0.6667, 0.6667, 0.233], ["C", 0.8333, 0.0, 0.233], ["C", 0.6667, 0.1667, 0.233], ["C", 0.8333, 0.5, 0.233], ["C", 0.0, 0.8333, 0.233], ["C", 0.0, 0.3333, 0.233], ["H", 0.1667, 0.6667, 0.2563], ["H", 0.3333, 0.0, 0.2563], ["H", 0.1667, 0.1667, 0.2563], ["H", 0.3333, 0.5, 0.2563], ["H", 0.5, 0.8333, 0.2563], ["H", 0.5, 0.3333, 0.2563], ["H", 0.6667, 0.6667, 0.2563], ["H", 0.8333, 0.0, 0.2563], ["H", 0.6667, 0.1667, 0.2563], ["H", 0.8333, 0.5, 0.2563], ["H", 0.0, 0.8333, 0.2563], ["H", 0.0, 0.3333, 0.2563], ["Ti", 0.7313, 0.0435, 0.7845], ["O", 0.0035, 0.4985, 0.8734], ["O", 0.3117, 0.1621, 0.9661], ["O", 0.5226, 0.5238, 0.6315], ["Si", 0.5461, 0.6964, 0.7906], ["Si", 0.0553, 0.532, 0.8003], ["O", 0.1174, 0.4075, 0.9115], ["O", 0.6385, 0.0978, 0.9242], ["Ti", 0.8129, 0.7492, 0.8833], ["O", 0.3486, 0.1716, 0.6315], ["O", 0.8469, 0.6962, 0.9657], ["O", 0.8222, 0.7426, 0.7268], ["O", 0.6037, 0.7934, 0.713], ["O", 0.2683, 0.6818, 0.7303], ["Si", 0.4514, 0.6366, 0.8872], ["O", 0.4215, 0.6955, 0.8117], ["O", 0.9341, 0.1826, 0.6739], ["O", 0.114, 0.8304, 0.7149], ["O", 0.3233, 0.4907, 0.6997], ["Si", 0.9719, 0.3637, 0.8935], ["O", 0.232, 0.7202, 0.926], ["O", 0.159, 0.8405, 0.9663], ["O", 0.8761, 0.3033, 0.7263], ["O", 0.8978, 0.1409, 0.7642], ["O", 0.5678, 0.3935, 0.8427], ["O", 0.1289, 0.9328, 0.8124], ["O", 0.4676, 0.6176, 0.7601], ["Si", 0.1829, 0.6922, 0.6442], ["O", 0.4971, 0.033, 0.6322], ["Si", 0.7679, 0.157, 0.8533], ["Si", 0.2663, 0.0837, 0.8962], ["O", 0.4103, 0.5081, 0.9111], ["O", 0.0221, 0.4284, 0.7723], ["O", 0.5122, 0.4931, 0.9633], ["Ti", 0.6013, 0.3352, 0.8773], ["O", 0.9012, 0.8558, 0.8504], ["O", 0.0093, 0.0289, 0.6368], ["Si", 0.1737, 0.1642, 0.951], ["O", 0.804, 0.5735, 0.8696], ["O", 0.9492, 0.8073, 0.9099], ["O", 0.7095, 0.2646, 0.8628], ["O", 0.6796, 0.3116, 0.9632], ["O", 0.6879, 0.3853, 0.7043], ["O", 0.1606, 0.1783, 0.6863], ["Si", 0.99, 0.2988, 0.7491], ["Si", 0.4911, 0.1738, 0.6456], ["O", 0.3609, 0.4458, 0.8331], ["O", 0.2121, 0.7182, 0.6781], ["Si", 0.9641, 0.7297, 0.7328], ["O", 0.6668, 0.8106, 0.6322], ["O", 0.8542, 0.3497, 0.918], ["O", 0.1691, 0.3062, 0.9646], ["O", 0.7022, 0.8497, 0.9644], ["O", 0.2973, 0.9601, 0.7686], ["O", 0.6117, 0.6064, 0.8071], ["Si", 0.4412, 0.0217, 0.7484], ["O", 0.8849, 0.9329, 0.6878], ["Ti", 0.6562, 0.961, 0.9034], ["Ti", 0.4179, 0.6468, 0.7243], ["Si", 0.9443, 0.5795, 0.8535], ["O", 0.8336, 0.2325, 0.6292], ["Ti", 0.8376, 0.8264, 0.9406], ["O", 0.3221, 0.6179, 0.8662], ["O", 0.5792, 0.637, 0.865], ["O", 0.1599, 0.7029, 0.7932], ["O", 0.3975, 0.3168, 0.7155], ["O", 0.0378, 0.5438, 0.6308], ["O", 0.1446, 0.4864, 0.822], ["O", 0.422, 0.1872, 0.8822], ["O", 0.0046, 0.7816, 0.766], ["Si", 0.2479, 0.318, 0.7084], ["Si", 0.2428, 0.7929, 0.7099], ["O", 0.5686, 0.0137, 0.7658], ["Ti", 0.1814, 0.545, 0.9404], ["Si", 0.8536, 0.4169, 0.707], ["Si", 0.9619, 0.316, 0.6532], ["O", 0.8131, 0.6695, 0.6311], ["O", 0.1335, 0.3052, 0.7343], ["Si", 0.7514, 0.2382, 0.9426], ["O", 0.8365, 0.1827, 0.9644], ["O", 0.2909, 0.9777, 0.9174], ["Si", 0.5471, 0.5108, 0.9287], ["O", 0.321, 0.6849, 0.631], ["O", 0.3941, 0.9404, 0.7167], ["O", 0.5021, 0.7825, 0.9053], ["O", 0.4346, 0.9445, 0.9636], ["O", 0.6832, 0.8571, 0.7874], ["O", 0.6813, 0.6701, 0.92], ["O", 0.9166, 0.2204, 0.873], ["Si", 0.5349, 0.5188, 0.8364], ["O", 0.0731, 0.7467, 0.8528], ["O", 0.9251, 0.4145, 0.6755], ["Si", 0.1505, 0.8466, 0.7856], ["Si", 0.0681, 0.8931, 0.8455], ["O", 0.0301, 0.5037, 0.9649], ["Si", 0.5174, 0.2688, 0.7096], ["Si", 0.7479, 0.791, 0.7021], ["O", 0.333, 0.6277, 0.9662], ["Si", 0.0015, 0.078, 0.6708], ["O", 0.9193, 0.5165, 0.8198], ["O", 0.1693, 0.826, 0.6306], ["O", 0.0207, 0.0181, 0.9641], ["O", 0.6336, 0.3176, 0.6321], ["O", 0.1652, 0.0177, 0.8681], ["O", 0.8074, 0.9337, 0.908], ["Si", 0.2863, 0.8736, 0.9427], ["O", 0.5112, 0.1892, 0.7397], ["O", 0.7788, 0.1447, 0.8186], ["O", 0.6562, 0.996, 0.865], ["O", 0.9349, 0.57, 0.7241], ["Si", 0.3073, 0.5641, 0.8327], ["O", 0.4756, 0.1718, 0.68], ["O", 0.193, 0.1584, 0.9167], ["Si", 0.668, 0.6649, 0.6441], ["O", 0.1164, 0.3487, 0.6348], ["O", 0.6783, 0.6597, 0.6784], ["O", 0.5918, 0.4027, 0.9143]]}, "structure_after_r2scan": {"lattice_angstrom": [[9.228, 5.328, 0.0], [-9.228, 5.328, 0.0], [0.0, 0.0, 45.925]], "sites_fractional": [["Si", 0.0045, 0.5109, 0.5953], ["Si", 0.1674, 0.8383, 0.5953], ["Si", 0.0006, 0.0076, 0.6005], ["Si", 0.1564, 0.3396, 0.5994], ["Si", 0.3333, 0.6722, 0.5956], ["Si", 0.3326, 0.1711, 0.5964], ["Si", 0.4997, 0.5034, 0.5958], ["Si", 0.6664, 0.8346, 0.5969], ["Si", 0.4984, 0.0058, 0.5965], ["Si", 0.6619, 0.3342, 0.5968], ["Si", 0.8315, 0.67, 0.5957], ["Si", 0.8307, 0.1785, 0.5956], ["C", 0.1685, 0.6734, 0.5809], ["C", 0.3318, 0.0043, 0.5823], ["C", 0.1645, 0.1734, 0.5857], ["C", 0.3296, 0.5014, 0.5846], ["C", 0.5016, 0.8389, 0.5839], ["C", 0.4983, 0.3372, 0.5824], ["C", 0.6657, 0.6701, 0.5814], ["C", 0.8336, 0.0067, 0.5855], ["C", 0.6631, 0.1698, 0.582], ["C", 0.8319, 0.5021, 0.584], ["C", 0.9994, 0.8401, 0.5844], ["C", 0.999, 0.3409, 0.582], ["Si", 0.167, 0.6676, 0.541], ["Si", 0.3332, 0.0005, 0.5417], ["Si", 0.1659, 0.168, 0.543], ["Si", 0.3319, 0.4992, 0.5425], ["Si", 0.5005, 0.8346, 0.5422], ["Si", 0.4998, 0.3339, 0.5418], ["Si", 0.6664, 0.6671, 0.5413], ["Si", 0.8337, 0.0009, 0.5429], ["Si", 0.6658, 0.1671, 0.5416], ["Si", 0.8326, 0.4995, 0.5421], ["Si", 0.9999, 0.8353, 0.5425], ["Si", 0.0003, 0.3349, 0.5416], ["C", 0.1667, 0.5, 0.5283], ["C", 0.3333, 0.8333, 0.5283], ["C", 0.1667, 1.0, 0.5283], ["C", 0.3333, 0.3333, 0.5283], ["C", 0.5, 0.6667, 0.5283], ["C", 0.5, 0.1667, 0.5283], ["C", 0.6667, 0.5, 0.5283], ["C", 0.8333, 0.8333, 0.5283], ["C", 0.6667, 1.0, 0.5283], ["C", 0.8333, 0.3333, 0.5283], ["C", 0.0, 0.6667, 0.5283], ["C", 0.0, 0.1667, 0.5283], ["Si", 0.1667, 0.5, 0.4871], ["Si", 0.3333, 0.8333, 0.4871], ["Si", 0.1667, 1.0, 0.4871], ["Si", 0.3333, 0.3333, 0.4871], ["Si", 0.5, 0.6667, 0.4871], ["Si", 0.5, 0.1667, 0.4871], ["Si", 0.6667, 0.5, 0.4871], ["Si", 0.8333, 0.8333, 0.4871], ["Si", 0.6667, 1.0, 0.4871], ["Si", 0.8333, 0.3333, 0.4871], ["Si", 0.0, 0.6667, 0.4871], ["Si", 0.0, 0.1667, 0.4871], ["C", 0.1667, 0.6667, 0.4733], ["C", 0.3333, 0.0, 0.4733], ["C", 0.1667, 0.1667, 0.4733], ["C", 0.3333, 0.5, 0.4733], ["C", 0.5, 0.8333, 0.4733], ["C", 0.5, 0.3333, 0.4733], ["C", 0.6667, 0.6667, 0.4733], ["C", 0.8333, 0.0, 0.4733], ["C", 0.6667, 0.1667, 0.4733], ["C", 0.8333, 0.5, 0.4733], ["C", 0.0, 0.8333, 0.4733], ["C", 0.0, 0.3333, 0.4733], ["Si", 0.1667, 0.6667, 0.4322], ["Si", 0.3333, 0.0, 0.4322], ["Si", 0.1667, 0.1667, 0.4322], ["Si", 0.3333, 0.5, 0.4322], ["Si", 0.5, 0.8333, 0.4322], ["Si", 0.5, 0.3333, 0.4322], ["Si", 0.6667, 0.6667, 0.4322], ["Si", 0.8333, 0.0, 0.4322], ["Si", 0.6667, 0.1667, 0.4322], ["Si", 0.8333, 0.5, 0.4322], ["Si", 0.0, 0.8333, 0.4322], ["Si", 0.0, 0.3333, 0.4322], ["C", 1.0, 0.5, 0.4187], ["C", 0.1667, 0.8333, 0.4187], ["C", 0.0, 0.0, 0.4187], ["C", 0.1667, 0.3333, 0.4187], ["C", 0.3333, 0.6667, 0.4187], ["C", 0.3333, 0.1667, 0.4187], ["C", 0.5, 0.5, 0.4187], ["C", 0.6667, 0.8333, 0.4187], ["C", 0.5, 1.0, 0.4187], ["C", 0.6667, 0.3333, 0.4187], ["C", 0.8333, 0.6667, 0.4187], ["C", 0.8333, 0.1667, 0.4187], ["Si", 1.0, 0.5, 0.3774], ["Si", 0.1667, 0.8333, 0.3774], ["Si", 0.0, 0.0, 0.3774], ["Si", 0.1667, 0.3333, 0.3774], ["Si", 0.3333, 0.6667, 0.3774], ["Si", 0.3333, 0.1667, 0.3774], ["Si", 0.5, 0.5, 0.3774], ["Si", 0.6667, 0.8333, 0.3774], ["Si", 0.5, 1.0, 0.3774], ["Si", 0.6667, 0.3333, 0.3774], ["Si", 0.8333, 0.6667, 0.3774], ["Si", 0.8333, 0.1667, 0.3774], ["C", 0.1667, 0.6667, 0.3637], ["C", 0.3333, 0.0, 0.3637], ["C", 0.1667, 0.1667, 0.3637], ["C", 0.3333, 0.5, 0.3637], ["C", 0.5, 0.8333, 0.3637], ["C", 0.5, 0.3333, 0.3637], ["C", 0.6667, 0.6667, 0.3637], ["C", 0.8333, 0.0, 0.3637], ["C", 0.6667, 0.1667, 0.3637], ["C", 0.8333, 0.5, 0.3637], ["C", 0.0, 0.8333, 0.3637], ["C", 0.0, 0.3333, 0.3637], ["H", 0.1667, 0.6667, 0.3404], ["H", 0.3333, 0.0, 0.3404], ["H", 0.1667, 0.1667, 0.3404], ["H", 0.3333, 0.5, 0.3404], ["H", 0.5, 0.8333, 0.3404], ["H", 0.5, 0.3333, 0.3404], ["H", 0.6667, 0.6667, 0.3404], ["H", 0.8333, 0.0, 0.3404], ["H", 0.6667, 0.1667, 0.3404], ["H", 0.8333, 0.5, 0.3404], ["H", 0.0, 0.8333, 0.3404], ["H", 0.0, 0.3333, 0.3404], ["Si", 0.0055, 0.499, 1.0], ["Si", 0.1647, 0.8307, 0.0015], ["Si", 0.0019, 0.9977, 0.0016], ["Si", 0.1669, 0.3256, 0.0008], ["Si", 0.3348, 0.6563, 0.0007], ["Si", 0.3324, 0.1625, 0.0014], ["Si", 0.5047, 0.4951, 0.9987], ["Si", 0.6708, 0.8303, 0.9995], ["Si", 0.4867, 0.984, 0.9985], ["Si", 0.6691, 0.3241, 0.9986], ["Si", 0.8348, 0.6653, 0.0003], ["Si", 0.8325, 0.1634, 0.9999], ["C", 0.1702, 0.6652, 0.0139], ["C", 0.3319, 0.9968, 0.0144], ["C", 0.1667, 0.1623, 0.0153], ["C", 0.3356, 0.4911, 0.0137], ["C", 0.501, 0.827, 0.0127], ["C", 0.5037, 0.3288, 0.0125], ["C", 0.6665, 0.6623, 0.0136], ["C", 0.8354, 0.9989, 0.0135], ["C", 0.6608, 0.1553, 0.0126], ["C", 0.8345, 0.4957, 0.0122], ["C", 0.9996, 0.8309, 0.0146], ["C", 0.0011, 0.33, 0.0134], ["Si", 0.1673, 0.6664, 0.0549], ["Si", 0.3335, 0.9998, 0.0551], ["Si", 0.1663, 0.1659, 0.0556], ["Si", 0.334, 0.4982, 0.0548], ["Si", 0.5004, 0.8325, 0.0543], ["Si", 0.5011, 0.3328, 0.0543], ["Si", 0.6661, 0.6657, 0.0546], ["Si", 0.8337, 0.0, 0.0547], ["Si", 0.6647, 0.1639, 0.0542], ["Si", 0.8333, 0.4991, 0.0542], ["Si", 0.9999, 0.8332, 0.0553], ["Si", 0.0003, 0.3328, 0.0547], ["C", 0.1667, 0.5, 0.0684], ["C", 0.3333, 0.8333, 0.0684], ["C", 0.1667, 1.0, 0.0684], ["C", 0.3333, 0.3333, 0.0684], ["C", 0.5, 0.6667, 0.0684], ["C", 0.5, 0.1667, 0.0684], ["C", 0.6667, 0.5, 0.0684], ["C", 0.8333, 0.8333, 0.0684], ["C", 0.6667, 1.0, 0.0684], ["C", 0.8333, 0.3333, 0.0684], ["C", 0.0, 0.6667, 0.0684], ["C", 0.0, 0.1667, 0.0684], ["Si", 0.1667, 0.5, 0.1097], ["Si", 0.3333, 0.8333, 0.1097], ["Si", 0.1667, 1.0, 0.1097], ["Si", 0.3333, 0.3333, 0.1097], ["Si", 0.5, 0.6667, 0.1097], ["Si", 0.5, 0.1667, 0.1097], ["Si", 0.6667, 0.5, 0.1097], ["Si", 0.8333, 0.8333, 0.1097], ["Si", 0.6667, 1.0, 0.1097], ["Si", 0.8333, 0.3333, 0.1097], ["Si", 0.0, 0.6667, 0.1097], ["Si", 0.0, 0.1667, 0.1097], ["C", 0.1667, 0.6667, 0.1234], ["C", 0.3333, 0.0, 0.1234], ["C", 0.1667, 0.1667, 0.1234], ["C", 0.3333, 0.5, 0.1234], ["C", 0.5, 0.8333, 0.1234], ["C", 0.5, 0.3333, 0.1234], ["C", 0.6667, 0.6667, 0.1234], ["C", 0.8333, 0.0, 0.1234], ["C", 0.6667, 0.1667, 0.1234], ["C", 0.8333, 0.5, 0.1234], ["C", 0.0, 0.8333, 0.1234], ["C", 0.0, 0.3333, 0.1234], ["Si", 0.1667, 0.6667, 0.1645], ["Si", 0.3333, 0.0, 0.1645], ["Si", 0.1667, 0.1667, 0.1645], ["Si", 0.3333, 0.5, 0.1645], ["Si", 0.5, 0.8333, 0.1645], ["Si", 0.5, 0.3333, 0.1645], ["Si", 0.6667, 0.6667, 0.1645], ["Si", 0.8333, 0.0, 0.1645], ["Si", 0.6667, 0.1667, 0.1645], ["Si", 0.8333, 0.5, 0.1645], ["Si", 0.0, 0.8333, 0.1645], ["Si", 0.0, 0.3333, 0.1645], ["C", 1.0, 0.5, 0.1781], ["C", 0.1667, 0.8333, 0.1781], ["C", 0.0, 0.0, 0.1781], ["C", 0.1667, 0.3333, 0.1781], ["C", 0.3333, 0.6667, 0.1781], ["C", 0.3333, 0.1667, 0.1781], ["C", 0.5, 0.5, 0.1781], ["C", 0.6667, 0.8333, 0.1781], ["C", 0.5, 1.0, 0.1781], ["C", 0.6667, 0.3333, 0.1781], ["C", 0.8333, 0.6667, 0.1781], ["C", 0.8333, 0.1667, 0.1781], ["Si", 1.0, 0.5, 0.2193], ["Si", 0.1667, 0.8333, 0.2193], ["Si", 0.0, 0.0, 0.2193], ["Si", 0.1667, 0.3333, 0.2193], ["Si", 0.3333, 0.6667, 0.2193], ["Si", 0.3333, 0.1667, 0.2193], ["Si", 0.5, 0.5, 0.2193], ["Si", 0.6667, 0.8333, 0.2193], ["Si", 0.5, 1.0, 0.2193], ["Si", 0.6667, 0.3333, 0.2193], ["Si", 0.8333, 0.6667, 0.2193], ["Si", 0.8333, 0.1667, 0.2193], ["C", 0.1667, 0.6667, 0.233], ["C", 0.3333, 0.0, 0.233], ["C", 0.1667, 0.1667, 0.233], ["C", 0.3333, 0.5, 0.233], ["C", 0.5, 0.8333, 0.233], ["C", 0.5, 0.3333, 0.233], ["C", 0.6667, 0.6667, 0.233], ["C", 0.8333, 0.0, 0.233], ["C", 0.6667, 0.1667, 0.233], ["C", 0.8333, 0.5, 0.233], ["C", 0.0, 0.8333, 0.233], ["C", 0.0, 0.3333, 0.233], ["H", 0.1667, 0.6667, 0.2563], ["H", 0.3333, 0.0, 0.2563], ["H", 0.1667, 0.1667, 0.2563], ["H", 0.3333, 0.5, 0.2563], ["H", 0.5, 0.8333, 0.2563], ["H", 0.5, 0.3333, 0.2563], ["H", 0.6667, 0.6667, 0.2563], ["H", 0.8333, 0.0, 0.2563], ["H", 0.6667, 0.1667, 0.2563], ["H", 0.8333, 0.5, 0.2563], ["H", 0.0, 0.8333, 0.2563], ["H", 0.0, 0.3333, 0.2563], ["Ti", 0.7323, 0.0255, 0.785], ["O", 0.013, 0.4818, 0.8727], ["O", 0.3089, 0.1594, 0.9659], ["O", 0.5211, 0.5194, 0.6314], ["Si", 0.5514, 0.6785, 0.7899], ["Si", 0.0602, 0.5151, 0.7997], ["O", 0.1224, 0.4015, 0.9128], ["O", 0.634, 0.0915, 0.9235], ["Ti", 0.8141, 0.7192, 0.8832], ["O", 0.3498, 0.1676, 0.6317], ["O", 0.8463, 0.6918, 0.9656], ["O", 0.8256, 0.7287, 0.7263], ["O", 0.608, 0.783, 0.714], ["O", 0.2708, 0.6651, 0.7299], ["Si", 0.4552, 0.6178, 0.8866], ["O", 0.4275, 0.6772, 0.8112], ["O", 0.9382, 0.1722, 0.6743], ["O", 0.1181, 0.8171, 0.716], ["O", 0.328, 0.4748, 0.6997], ["Si", 0.9772, 0.3502, 0.8941], ["O", 0.2348, 0.7232, 0.9254], ["O", 0.1607, 0.8397, 0.9662], ["O", 0.8747, 0.2867, 0.726], ["O", 0.8969, 0.1252, 0.7642], ["O", 0.5802, 0.3794, 0.8419], ["O", 0.1291, 0.9134, 0.8128], ["O", 0.4707, 0.5992, 0.7596], ["Si", 0.1824, 0.6869, 0.6441], ["O", 0.4969, 0.0273, 0.6321], ["Si", 0.77, 0.1367, 0.8544], ["Si", 0.2635, 0.0798, 0.8962], ["O", 0.4164, 0.489, 0.9101], ["O", 0.0233, 0.4131, 0.7715], ["O", 0.5181, 0.4898, 0.963], ["Ti", 0.6048, 0.3214, 0.8775], ["O", 0.9003, 0.8327, 0.8508], ["O", 0.0092, 0.02, 0.6366], ["Si", 0.1697, 0.1592, 0.951], ["O", 0.8104, 0.5497, 0.87], ["O", 0.9481, 0.7994, 0.9096], ["O", 0.7018, 0.237, 0.8633], ["O", 0.6807, 0.3065, 0.9631], ["O", 0.6885, 0.3711, 0.7048], ["O", 0.1631, 0.1641, 0.6861], ["Si", 0.9891, 0.2821, 0.7486], ["Si", 0.4914, 0.1674, 0.6456], ["O", 0.3662, 0.4259, 0.8321], ["O", 0.211, 0.7076, 0.6781], ["Si", 0.9659, 0.714, 0.733], ["O", 0.6655, 0.8058, 0.6324], ["O", 0.8566, 0.339, 0.9176], ["O", 0.1656, 0.3003, 0.9647], ["O", 0.6974, 0.8397, 0.9646], ["O", 0.2964, 0.9435, 0.7685], ["O", 0.6164, 0.5878, 0.8062], ["Si", 0.4424, 0.0052, 0.749], ["O", 0.8876, 0.922, 0.688], ["Ti", 0.6524, 0.9468, 0.9055], ["Ti", 0.4226, 0.6326, 0.724], ["Si", 0.9517, 0.5614, 0.8531], ["O", 0.8324, 0.2202, 0.6298], ["Ti", 0.8361, 0.8244, 0.9409], ["O", 0.3257, 0.5968, 0.8653], ["O", 0.5829, 0.6167, 0.8643], ["O", 0.164, 0.6868, 0.7932], ["O", 0.3964, 0.2978, 0.7168], ["O", 0.036, 0.5417, 0.6309], ["O", 0.1505, 0.4675, 0.8206], ["O", 0.4163, 0.1938, 0.8823], ["O", 0.0031, 0.7609, 0.7665], ["Si", 0.2495, 0.3021, 0.7086], ["Si", 0.2455, 0.7784, 0.7102], ["O", 0.5669, 0.9959, 0.7673], ["Ti", 0.1787, 0.5471, 0.9403], ["Si", 0.854, 0.4021, 0.7069], ["Si", 0.9619, 0.303, 0.6533], ["O", 0.8118, 0.6653, 0.631], ["O", 0.1331, 0.2893, 0.734], ["Si", 0.7488, 0.2305, 0.9422], ["O", 0.8317, 0.1741, 0.9643], ["O", 0.2984, 0.9827, 0.9179], ["Si", 0.5548, 0.5017, 0.9286], ["O", 0.3198, 0.6788, 0.6309], ["O", 0.3981, 0.9245, 0.7171], ["O", 0.5034, 0.7626, 0.9049], ["O", 0.4364, 0.9431, 0.9637], ["O", 0.688, 0.8396, 0.7863], ["O", 0.684, 0.6647, 0.9191], ["O", 0.9206, 0.2065, 0.8737], ["Si", 0.5401, 0.4998, 0.8354], ["O", 0.0761, 0.73, 0.8534], ["O", 0.927, 0.4025, 0.6756], ["Si", 0.1509, 0.8287, 0.7857], ["Si", 0.0687, 0.875, 0.8459], ["O", 0.0277, 0.5038, 0.9646], ["Si", 0.5183, 0.2531, 0.7102], ["Si", 0.751, 0.7801, 0.7022], ["O", 0.3292, 0.6241, 0.966], ["Si", 0.0036, 0.0662, 0.6706], ["O", 0.9249, 0.4985, 0.8197], ["O", 0.1729, 0.8236, 0.6309], ["O", 0.0182, 0.0129, 0.9642], ["O", 0.6336, 0.3118, 0.6323], ["O", 0.1653, 0.0013, 0.8683], ["O", 0.8149, 0.9457, 0.913], ["Si", 0.289, 0.875, 0.9429], ["O", 0.5148, 0.1726, 0.74], ["O", 0.7814, 0.1236, 0.8196], ["O", 0.663, 0.9754, 0.8665], ["O", 0.9372, 0.5552, 0.724], ["Si", 0.3124, 0.5442, 0.8319], ["O", 0.4763, 0.1598, 0.6801], ["O", 0.1837, 0.1482, 0.9165], ["Si", 0.6666, 0.6599, 0.6439], ["O", 0.1156, 0.3427, 0.6347], ["O", 0.6767, 0.6511, 0.6782], ["O", 0.6077, 0.3988, 0.9146]]}, "definitions": "The barrier for holes is the channel's valence edge less the insulator's, and that for electrons is the insulator's conduction edge less the channel's. By our own rule, the glass's valence edge passes over one filled level for every 20 anions, which in oxides usually puts it 0.2 to 0.7 eV under the highest, and with nitrogen can put it further. Its conduction edge passes over up to as many empty levels that are spread over fewer than ten atoms.", "run_times": ["r²SCAN and HSE06 on the channel's crystal (8 atoms): 8 s on 16 vCPUs (Intel Xeon).", "melt, quench and vibrations of the glass with PET-MAD, 6 runs (120 atoms): 1,881 to 2,859 s each on 4 vCPUs (AMD EPYC).", "r²SCAN relaxation of the glass in the DFT code, 6 runs (120 atoms): 203 to 392 s each on 16 vCPUs (AMD EPYC).", "levels of the glass in the DFT code, once with HSE06 and twice with dielectric-dependent PBE0, 6 runs (120 atoms): 291 to 526 s each on 16 vCPUs (AMD EPYC, Intel Xeon).", "melt and quench of the insulator on the channel with PET-MAD, 10 runs (285 atoms): 1,170 to 2,251 s each on 16 vCPUs (AMD EPYC).", "r²SCAN relaxation of the stack in the DFT code, 10 runs (381 atoms): 179 to 262 s each on 16 vCPUs (AMD EPYC, Intel Xeon)."]}